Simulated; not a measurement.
{"formula": "BaRhSi", "space_group": "P4/nmm", "property": "magnetic ground state among collinear orders", "method": {"name": "r²SCAN+rVV10", "program": "dft", "known_error": "On metals with no moment on V to Ni or in an f shell in our tests, it told rightly whether a magnet has a net moment or is an antiferromagnet in 4 of 7, gave moments to 7 of 18 that have no magnetic order, and made weak magnets' moments several times too large. Its competing phases and elements may have used any of our builds. Put on one zero, their energies agreed within 0.13 meV per atom in nine of ten, but about one magnetic run in fifty ended in another state."}, "notes": ["The moments are spins alone, and a site's is that within a sphere whose radius is about 0.4 of its atom's shortest bond."], "caution": "Some of these results are doubtful; see the notes after them.", "values": {"magnetic_order": "antiferromagnetic", "kind_of_order_is_decided_in_this_method": false, "net_moment_μB_per_formula_unit": 0.0, "site_moments_μB": {"Ba": [0.05, -0.05]}, "list_of_orders": [{"order": "the ground state's order (spins opposed in none of the Ba–Ba pairs at 4.10 Å, none at 4.97 Å and all at 6.48 Å)", "energy_meV_per_magnetic_atom": -2.9}, {"order": "parallel spins", "energy_meV_per_magnetic_atom": 0}, {"order": "spins opposed in half of the Ba–Ba pairs at 4.10 Å, half at 4.97 Å and half at 6.48 Å", "energy_meV_per_magnetic_atom": 9.9}, {"order": "spins opposed in all of the Ba–Ba pairs at 4.10 Å, half at 4.97 Å and half at 6.48 Å", "energy_meV_per_magnetic_atom": 13.0}]}, "structure": {"origin_choice": 2, "cell": {"a": 4.1, "c": 9.823}, "sites": [["Ba", "2c", 0.25, 0.25, 0.2948], ["Rh", "2a", 0.75, 0.25, 0], ["Si", "2c", 0.25, 0.25, 0.8791]], "relaxed_in": "r²SCAN+rVV10", "starting_structure": "a calculated one from the Open Quantum Materials Database"}, "ground_state": {"method": "r²SCAN+rVV10", "program": "dft", "energy_above_hull_meV_per_atom": 0}, "notes_on_the_results": {"notes": ["By their coarse meshes of k-points, the list's energies can be several meV off.", "The magnetic order is undecided, since the lowest states are too close to rank with confidence. One of them has a net moment of 0.4 μB per formula unit, and the values are for another. Spins are parallel out to 5.80 Å, and opposed in all of the Ba–Ba pairs at 6.48 Å and in none at 7.63 Å. Each spin is spread over several atoms or lies between them. The spin density's absolute value adds up to 0.37 μB per formula unit, and the moments within atomic spheres, without their signs, to 0.05. The state that counts as parallel spins has a net moment of 0.36 μB per formula unit. DFT often gives a metal weak moments that the real one lacks, so this one's may not be real.", "This is the lowest state found from 17 collinear starts. The list's distances and energies, per Ba, are from rougher runs with fewer k-points, on the structure relaxed from parallel spins. With the two compared states relaxed and with the full k-points, this state lies 0.7 meV per Ba below parallel spins. Most of the moment lies outside the spheres of the atoms that count as magnetic, so these energies aren't couplings between those atoms' spins. The list leaves out the starts that lost their opposed spins, or that were compared only on other k-points, and some higher states. On the structure relaxed from parallel spins, this order lies 0.6 meV per Ba below them with the full k-points, and 0.9 below them with a finer mesh."]}}